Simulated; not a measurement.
{"formula": "Sr3Pt5Al6", "space_group": "Pmmn", "property": "electric field gradients and quadrupole couplings", "method": {"name": "r²SCAN", "program": "dft", "known_error": "These runs use's own PAW data, which differ from the ground state's."}, "notes": ["The gradients are for atoms at rest. Vzz is the tensor's principal value of largest size. A coupling is the size of eQVzz/h, for the isotope's tabulated quadrupole moment Q (Stone, IAEA, INDC(NDS)-0833, 2021). A site's number counts its element's sites in the structure's order.", "Spin–orbit coupling is left out, which can move the gradients at and beside Pt. In our tests it moved some heavy elements' by next to nothing, and Bi's in Bi₂Se₃ by over half."], "caution": "Some of these results are doubtful; see the notes after them.", "structure": {"origin_choice": 2, "cell": {"a": 4.187, "b": 12.876, "c": 10.711}, "sites": [["Sr", "2a", 0.25, 0.25, 0.2388], ["Sr", "4e", 0.25, 0.594, 0.2516], ["Pt", "2a", 0.25, 0.25, 0.5992], ["Pt", "4e", 0.25, 0.1379, 0.9795], ["Pt", "4e", 0.25, 0.5762, 0.6442], ["Al", "2b", 0.25, 0.75, 0.0119], ["Al", "2b", 0.25, 0.75, 0.5225], ["Al", "4e", 0.25, 0.0775, 0.4904], ["Al", "4e", 0.25, 0.5522, 0.9187]], "relaxed_in": "r²SCAN", "starting_structure": "a calculated one from the Alexandria database"}, "values": {"sites": {"Sr1": {"Vzz_1e21_V_per_m2": 2.17, "asymmetry": 0.4, "isotope": "87Sr", "quadrupole_coupling_size_MHz": 16.0, "highest_NQR_line_MHz": 2.64}, "Sr2": {"Vzz_1e21_V_per_m2": 2.98, "asymmetry": 1.0, "isotope": "87Sr", "quadrupole_coupling_size_MHz": 22.0, "highest_NQR_line_MHz": 3.35}, "Pt1": {"Vzz_1e21_V_per_m2": 15.1, "asymmetry": 0.01, "Vzz_axis": "along c"}, "Pt2": {"Vzz_1e21_V_per_m2": 30.3, "asymmetry": 0.42, "Vzz_axis": "along c"}, "Pt3": {"Vzz_1e21_V_per_m2": -9.02, "asymmetry": 0.63, "Vzz_axis": "along c"}, "Al1": {"Vzz_1e21_V_per_m2": 5.41, "asymmetry": 0.37, "isotope": "27Al", "quadrupole_coupling_size_MHz": 19.2, "highest_NQR_line_MHz": 5.62}, "Al2": {"Vzz_1e21_V_per_m2": -0.84, "asymmetry": 0.92, "isotope": "27Al", "quadrupole_coupling_size_MHz": 2.98, "highest_NQR_line_MHz": 0.797}, "Al3": {"Vzz_1e21_V_per_m2": -0.92, "asymmetry": 0.04, "isotope": "27Al", "quadrupole_coupling_size_MHz": 3.26, "highest_NQR_line_MHz": 0.977}, "Al4": {"Vzz_1e21_V_per_m2": -2.02, "asymmetry": 0.22, "isotope": "27Al", "quadrupole_coupling_size_MHz": 7.16, "highest_NQR_line_MHz": 2.13}}}, "ground_state": {"method": "r²SCAN", "program": "dft", "energy_above_hull_meV_per_atom": 57, "magnetic_order": "none"}, "notes_on_the_results": {"notes": ["At Pt1, a coarser mesh of k-points changes the gradient by 7%.", "At Pt3, a coarser mesh of k-points changes the gradient by 11%.", "By Löwdin's projections in the DFT code, Pt1's d orbitals hold 9.15 electrons, and dxy + dx²−y² − (dxz + dyz)/2 − dz² is −0.06, with z along the axis of Vzz; Pt2's d orbitals hold 9.09 electrons, and dxy + dx²−y² − (dxz + dyz)/2 − dz² is −0.12, with z along the axis of Vzz; Pt3's d orbitals hold 9.08 electrons, and dxy + dx²−y² − (dxz + dyz)/2 − dz² is +0.01, with z along the axis of Vzz. These counts move charge from anions to cations, so they compare only between sites with like neighbours, and to about 0.03 electron. A positive imbalance makes Vzz more positive, but uneven p orbitals, which aren't counted, often outweigh it.", "The gradient at Pt1, Pt2 and Pt3 is what is left of large parts that cancel.", "At Sr1, Sr2, Al1, Al2, Al3 and Al4, a coarser mesh of k-points may change the gradient by up to a quarter, or by 0.04 × 10²¹ V/m² where it is small.", "We haven't compared a gradient at Pt1, Pt2 and Pt3 with measurement, so the known error doesn't cover it.", "Where the asymmetry is near 1, Vzz's sign and axis say little."]}, "run_times": {"this_property": ["r²SCAN single point with electric field gradients (28 atoms, 180 k-points): 4.0 min on 4 vCPUs (Intel Xeon).", "r²SCAN single point with electric field gradients on a coarser k-mesh as a check (28 atoms, 96 k-points): 3.3 min on 4 vCPUs (Intel Xeon).", "r²SCAN single point (28 atoms, 162 k-points): 58 s on 16 vCPUs (Intel Xeon).", "Together these used 45 vCPU-minutes."]}}